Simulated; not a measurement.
{"formula": "Cs2NaAl3F12", "space_group": "R-3m", "property": "refractive index and optical absorption", "method": {"name": "r²SCAN by independent particles, moved to HSE06's gap, without excitons, local fields, phonons or spin–orbit coupling", "program": "dft", "known_error": "In our tests on 54 crystals with direct gaps over 1.2 eV, it missed the refractive index measured below the gap by 3% on average, while Abbe numbers were about a quarter too high, and absorption near the edge was often only half the measured."}, "notes": ["The onsets rest on HSE06's gap, which is too narrow in such halides, and leave out excitons, which lower a real edge and so take back part of that error. In our tests on five, that gap lay from 1.5 eV under the measured edge of absorption to 0.3 above it.", "The remaining notes are on the crystal's structure and ground state.", "The gap of a halide in r²SCAN is typically 25 to 35% too narrow, by our tests."], "values": {"refractive_index_at_long_wavelengths": 1.42, "electronic_permittivity": 2.01, "refractive_index_at_589_nm": 1.42, "birefringence_at_long_wavelengths": 0.003, "birefringence_at_589_nm": 0.003, "abbe_number": 110, "onset_of_direct_absorption_at_1_per_μm_eV": 9.66, "onset_above_band_gap_eV": 0.21, "onset_of_direct_absorption_at_10_per_μm_eV": 10.65, "direct_absorption_at_589_nm_per_μm": 0, "efficiency_of_an_ideal_solar_cell_0.5_μm_thick_by_direct_absorption_percent": 0.0}, "structure": {"cell": {"a": 7.026, "c": 18.229}, "sites": [["Cs", "6c", 0, 0, 0.3785], ["Na", "3a", 0, 0, 0], ["Al", "9d", 0.5, 0, 0.5], ["F", "18h", 0.1251, 0.8749, 0.173], ["F", "18h", 0.1545, 0.8455, 0.9295]], "relaxed_in": "r²SCAN", "starting_structure": "a measured one from the Crystallography Open Database"}, "ground_state": {"method": "r²SCAN", "program": "dft", "energy_above_hull_meV_per_atom": 0, "magnetic_order": "none"}, "notes_on_the_results": {"notes": ["Every transition is moved up by 1.30 eV, which makes the least direct gap 9.48 eV, as in HSE06. The band gap in HSE06 is 9.45 eV, and without phonons nothing is absorbed between the two.", "The transition across r²SCAN's least direct gap, at Γ, is forbidden or nearly so: its Kane energy 2|p|²/m is under 0.01 eV. The first transition at that point whose mean Kane energy is 1 eV or more lies 0.16 eV higher.", "Some polarisation reaches 1 per μm at 9.65 eV, and at 10.04 eV all of them do, a spread of 0.39 eV. By axis, it is first reached at 9.65 eV across c and 10.04 eV along c.", "Up to 16 eV, the mean ε₂, smoothed, has peaks of 1.4 at 12.1 eV and 4.4 at 15.6 eV."]}, "run_times": {"this_property": ["HSE06 single point with band energies (18 atoms, 25 k-points, bands at 4 k-points): 18 s on 16 vCPUs (AMD EPYC).", "r²SCAN single point with independent-particle optics, 2 runs (18 atoms, 4×4×4 k-mesh): 7 s (1 k-point for the optics, 45 empty bands) and 4.2 min (67 empty bands) on 4 vCPUs (AMD EPYC).", "Together these used 22 vCPU-minutes."]}}